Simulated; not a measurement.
{"formula": "UCoGe", "space_group": "Pnma", "property": "magnetic ground state among collinear orders", "method": {"name": "r²SCAN", "program": "dft", "known_error": "On compounds of Ce, Yb and the actinides in our tests, it told rightly whether a magnet has a net moment or is an antiferromagnet in 29 of 41, and gave moments to 30 of 43 that have no magnetic order."}, "notes": ["The moments are spins alone, and a site's is that within a sphere whose radius is about 0.4 of its atom's shortest bond.", "The values with spin–orbit coupling rest on a further run, with no atom moved and the spins started along c. All the others leave it out.", "The polarisation is averaged over about 0.1 eV.", "Moments that are too large can reverse the polarisation's sign, as they do in iron.", "A partly filled 5f shell has several states in r²SCAN, and a calculation can end in one that is up to 0.1 eV per atom above the lowest, with another gap and another ranking of the magnetic orders. In our tests, r²SCAN's volumes for metals with moments on uranium ran from 4% too small to 7% too large.", "The moments on uranium are the spins alone, without the orbital moment, which opposes the spin and is usually as large or larger. The real moments on uranium, and their order, may be quite different, and in many such metals they vanish.", "In our tests r²SCAN made most magnetic metals' net moments too large, a few by over half. A weak moment can be several times too large, and even a large one may not be real.", "DFT can miss strong correlation in the 5f bands of uranium, so the real states at the Fermi level may be quite different."], "caution": "Some of these results are doubtful; see the notes after them.", "structure": {"cell": {"a": 6.91, "b": 4.267, "c": 7.179}, "sites": [["U", "4c", 0.0085, 0.25, 0.2175], ["Co", "4c", 0.281, 0.25, 0.9208], ["Ge", "4c", 0.2014, 0.25, 0.5879]], "relaxed_in": "r²SCAN", "starting_structure": "a calculated one from the Materials Project"}, "values": {"magnetic_order": "ferrimagnetic", "kind_of_order_is_decided_in_this_method": false, "net_moment_μB_per_formula_unit": 1.14, "magnetisation_T": 0.25, "site_moments_μB": {"U": 2.02, "Co": -1.38, "Ge": -0.07}, "spin_polarisation_at_fermi_level_percent": 44, "with_spin_orbit": {"sizes_of_spin_moments_μB": {"U": 1.87, "Co": 1.33}, "net_spin_moment_μB_per_formula_unit": 1.03}, "without_it_on_the_same_k_points": {"sizes_of_spin_moments_μB": {"U": 2.02, "Co": 1.38}, "net_spin_moment_μB_per_formula_unit": 1.14}, "list_of_orders": [{"order": "the ground state's order (spins opposed in all of the Co–U pairs at 2.84 Å, all at 2.97 Å and none of the Co–Co pairs at 4.24 Å)", "energy_meV_per_magnetic_atom": 0}, {"order": "spins opposed in all of the Co–U pairs at 2.84 Å, half at 2.97 Å and all of the Co–Co pairs at 4.24 Å", "energy_meV_per_magnetic_atom": 24}, {"order": "spins opposed in all of the Co–U pairs at 2.84 Å, half at 2.97 Å and none of the Co–Co pairs at 4.24 Å", "energy_meV_per_magnetic_atom": 34}]}, "measured": ["The measured magnetic order of its U atoms is ferromagnetic, at 2 K, by magnetometry, on a single crystal (Avers et al., arXiv:2103.08000, 2021).", "The measured net moment is 0.06 μB per formula unit, extrapolated to 0 K, at 2 K and above, by SQUID magnetometry, on an annealed single crystal (Huy et al., arXiv:0906.0497, 2009). In U the orbital moment opposes the spin and is often the larger, so the measured moment can't be compared with a calculated spin, and any nearness of the two is chance.", "A real order can be non-collinear, or repeat over a longer distance than any of the few arrangements that are calculated.", "A measured moment includes the orbital part, which a calculation without spin–orbit coupling leaves out.", "Measured: saturation moment per atom 0.02333 μB (orthorhombic TiNiSi-type, 2 K, magnetization).", "Measured: saturation moment per atom 0.01667 μB (orthorhombic TiNiSi-type, single crystal).", "Measured: saturation moment per atom 0.01 μB (orthorhombic TiNiSi-type).", "Measured: saturation moment per atom 0.017 μB (ordered moment, per U)."], "ground_state": {"method": "r²SCAN", "program": "dft", "energy_above_hull_meV_per_atom": 0}, "notes_on_the_results": {"notes": ["By their coarse meshes of k-points, the list's energies can be several meV off.", "The magnetic order is undecided, since the lowest states are too close to rank with confidence. One of them has opposed spins and no net moment, and the values are for another. Spins are opposed in all of the Co–U pairs at 2.84 Å and in all at 2.97 Å.", "This is the lowest state found from 52 collinear starts. The list's distances and energies, per U or Co atom, are from rougher runs with fewer k-points, on the structure relaxed from parallel spins. Some spins of a parallel start turned over by themselves, so there is no relaxed parallel state to compare with. The list leaves out further states, from +44 up."]}}